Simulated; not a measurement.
{"formula": "BiVO2(SeO3)2", "space_group": "P2_1/c", "property": "the gap and the moments in a hybrid functional", "method": {"name": "a hybrid functional, starting from the crystal as relaxed in r²SCAN", "program": "dft", "settings": {"hybrid": "B3LYP"}, "run_in": "B3LYP", "as_run": ["The DFT code calculated the crystal as relaxed in r²SCAN, with no atom moved, in B3LYP, which has 20% exact exchange at every range, with parameters fitted to molecules."], "in_general": "Bands and any moments are made self-consistent in the hybrid from the ground state's magnetic order, with atoms held and without spin–orbit coupling. The less a crystal screens, the more exact exchange it needs. In our tests against 125 nonmagnetic solids' measured gaps, HSE06 was mostly nearer where PBE0 gave under 5 eV, which averaged 0.5 too wide. PBE0 was nearer above. Beyond 6.5 eV both fell short. The DFT code gives the levels and the moments, and our own scripts find the band edges among them.", "caveats": ["Spin–orbit coupling, which is left out, may narrow this gap. In our tests on 266 insulators with bismuth, pooled over methods from PBE and r²SCAN to hybrids and G₀W₀, it took 0.45 eV off the gap in the median, and up to 1.7."]}, "notes": ["The DFT code calculated the crystal as relaxed in r²SCAN, with no atom moved, in B3LYP, which has 20% exact exchange at every range, with parameters fitted to molecules."], "structure": {"cell": {"a": 6.836, "b": 7.13, "c": 27.323, "beta": 90.32}, "sites": [["Bi", "4e", 0.0726, 0.234, 0.2876], ["Bi", "4e", 0.3831, 0.7288, 0.3197], ["V", "4e", 0.3692, 0.0387, 0.5565], ["V", "4e", 0.394, 0.5216, 0.5583], ["Se", "4e", 0.0193, 0.2497, 0.4244], ["Se", "4e", 0.111, 0.2336, 0.1686], ["Se", "4e", 0.2096, 0.7488, 0.9565], ["Se", "4e", 0.4577, 0.7343, 0.1824], ["O", "4e", 0.0111, 0.5911, 0.8015], ["O", "4e", 0.0269, 0.564, 0.3033], ["O", "4e", 0.0424, 0.7373, 0.1352], ["O", "4e", 0.1065, 0.5617, 0.0522], ["O", "4e", 0.1122, 0.5586, 0.5561], ["O", "4e", 0.2006, 0.7443, 0.396], ["O", "4e", 0.3062, 0.2471, 0.0375], ["O", "4e", 0.3081, 0.2213, 0.2077], ["O", "4e", 0.3076, 0.7314, 0.2319], ["O", "4e", 0.3617, 0.5606, 0.4712], ["O", "4e", 0.3642, 0.558, 0.968], ["O", "4e", 0.3721, 0.0622, 0.3055], ["O", "4e", 0.373, 0.0947, 0.803], ["O", "4e", 0.4075, 0.0698, 0.6145], ["O", "4e", 0.4318, 0.0432, 0.1148], ["O", "4e", 0.4374, 0.7515, 0.5585]], "relaxed_in": "r²SCAN", "starting_structure": "a measured one from the Crystallography Open Database"}, "values": {"band_gap_by_B3LYP_in_eV": 3.78}, "notes_on_the_results": {"notes": ["Band gap (B3LYP): 3.78 eV, indirect, from a point near k = (0.5, 0.46, −0.1) to Γ. The least direct gap is 4.00 eV, at the zone-boundary point k = (0.5, 0, 0). Spin–orbit coupling, which is left out, may narrow this gap. In our tests on 266 insulators with bismuth, pooled over methods from PBE and r²SCAN to hybrids and G₀W₀, it took 0.45 eV off the gap in the median, and up to 1.7. r²SCAN's own gap is 2.53 eV, and its least direct gap is 2.71 eV. Here k is in the reciprocal axes of the conventional cell."]}, "run_times": {"this_calculation": ["B3LYP single point with band energies (96 atoms, 9 k-points, bands at 3 k-points): 6.8 min on 32 vCPUs (Intel Xeon)."]}}